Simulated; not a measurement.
{"formula": "Y2Fe5C4", "space_group": "Fmmm", "property": "relaxed structure and formation energy", "method": {"name": "r²SCAN", "program": "dft", "known_error": "On magnetic metals in our tests, it missed measured formation enthalpies by 0.08 eV per atom and volumes by 2% on average. Its competing phases and elements may have used any of our builds. Put on one zero, their energies agreed within 0.13 meV per atom in nine of ten, but about one magnetic run in fifty ended in another state."}, "notes": ["A learned potential took the relaxation's first steps, and DFT finished it. No distortion of lower symmetry was looked for, except any that an order of spins or orbitals brings, so the crystal may be unstable against one.", "The hull is built from a list of measured and predicted phases of these elements, in the same method. Most of those were relaxed by a learned potential and then loosely by DFT, which in a few left the potential's cell as it was.", "In our tests the cohesive energies of 22 transition metals missed by 0.4 eV per atom on average, and a compound carries its elements' errors in proportion.", "The states at the Fermi level are averaged over about 0.1 eV.", "A label such as Fe1 counts that element's sites, in the structure's order.", "The formation energy is relative to hcp Y (ferromagnetic in r²SCAN, unlike the real metal; the moments lower that metal by about 40 meV per Y atom), ferromagnetic bcc Fe and graphite.", "Our list of phases has no other structure of this formula, so none was compared.", "r²SCAN puts the magnetic metals Cr, Fe and Co too low in energy beside many of their compounds, so one that has been made can seem unstable, most of all where that element is among its competing phases. In our tests, the formation energies of CoSb, Co₂P, Zr₂Co, HfCo₂, FeGe, FeSi and Cr₃Si lay about 0.1 to 0.2 eV per atom above measured ones, but those of Pt's alloys with Cr or Fe (CrPt₃, FePt, FePt₃ and Fe₃Pt) lay about as far below.", "r²SCAN can give a metal moments that are too large, or that the real one lacks, and can choose the wrong order."], "structure": {"cell": {"a": 4.835, "b": 9.783, "c": 10.234}, "sites": [["Y", "8i", 0, 0, 0.3477], ["Fe", "4a", 0, 0, 0], ["Fe", "8e", 0.25, 0.25, 0], ["Fe", "8f", 0.25, 0.25, 0.25], ["C", "16m", 0, 0.1525, 0.1351]], "relaxed_in": "r²SCAN", "before_relaxation": {"source": "a calculated one from the Open Quantum Materials Database", "space_group": "Fmmm", "cell": {"a": 4.969, "b": 9.26, "c": 10.268}, "sites": [["Y", "8i", 0, 0, 0.3527], ["Fe", "4a", 0, 0, 0], ["Fe", "8e", 0.25, 0.25, 0], ["Fe", "8f", 0.25, 0.25, 0.25], ["C", "16m", 0, 0.1611, 0.1309]]}}, "values": {"formation_energy_eV_per_atom": -0.025, "energy_above_hull_meV_per_atom": 200, "cohesive_energy_eV_per_atom": 5.66, "band_gap_eV": 0.0, "states_at_fermi_level_per_eV_per_atom": 0.49, "unenhanced_sommerfeld_coefficient_mJ_per_K2_per_mol_of_atoms": 1.15, "density_g_per_cm3": 6.93, "volume_Å3_per_atom": 11.0, "magnetic_order": "ferrimagnetic", "kind_of_order_is_decided_in_this_method": true, "net_moment_μB_per_formula_unit": 2.67, "dimensions_of_bonding": 3, "is_polar": false, "nearest_neighbours_Å": {"Fe–C": 1.94, "Y–C": 2.64}, "neighbours": {"Y": "6 C (2 at 2.64 and 4 at 2.85 Å), 10 Fe (2 at 2.88, 4 at 2.91 and 4 at 3.14 Å) and 3 Y (1 at 3.12 and 2 at 3.14 Å) [2 more C at 3.40 Å]", "Fe1": "4 C at 2.03 Å, 4 Fe at 2.73 Å and 4 Y at 2.88 Å", "Fe2": "4 C at 2.07 Å, 6 Fe (2 at 2.42, 2 at 2.56 and 2 at 2.73 Å) and 4 Y at 3.14 Å", "Fe3": "4 C at 1.94 Å, 4 Fe (2 at 2.42 and 2 at 2.56 Å) and 4 Y at 2.91 Å [FeC₄ tetrahedron, angles 103 to 121°]", "C": "5 Fe (2 at 1.94, 1 at 2.03 and 2 at 2.07 Å) and 3 Y (1 at 2.64 and 2 at 2.85 Å)"}, "lowest_mixture_of_other_formulas": [{"formula": "Y4C7", "space_group": "P2_1/c", "share_of_atoms": 0.5, "formation_energy_eV_per_atom": -0.451, "structure_is_from": "the Materials Project"}, {"formula": "Fe", "share_of_atoms": 0.455}, {"formula": "C", "share_of_atoms": 0.045}], "energy_above_that_mixture_meV_per_atom": 200}, "notes_on_the_results": {"notes": ["Through its 6 C, Y shares faces with 2 Y, edges with 2 Y and 7 Fe, and corners with 16 Fe. Through its 4 C, Fe1 shares edges with 6 Y and 4 Fe, and corners with 8 Fe (Fe–C–Fe 141°). Through its 4 C, Fe2 shares edges with 6 Fe, and corners with 12 Y and 4 Fe (Fe–C–Fe 123°). Through its 4 C, Fe3 shares edges with 4 Y and 4 Fe, and corners with 4 Y and 8 Fe (Fe–C–Fe 123 to 141°)."]}, "run_times": {"relaxation_and_ground_state": ["The learned potential PET-OMat, first guess at the structure, which DFT may not use (11 atoms): 9 s on 4 vCPUs (AMD EPYC).", "r²SCAN single point, 3 runs (11 atoms, spin-polarised): from 3.8 min to 5.1 min (both of those: 256 k-points, light settings) on 4 vCPUs (AMD EPYC), summing to 13 min.", "r²SCAN relaxation, 7 runs: from 13 s (11 atoms, 320 k-points, 7 steps) to 57 s (22 atoms, 168 k-points, spin-polarised, 6 steps) on 16 vCPUs (AMD EPYC), summing to 4.0 min.", "r²SCAN single point, 13 runs (11 atoms, 256 k-points, light settings): from 10 s to 33 s (spin-polarised) on 4 vCPUs (AMD EPYC), summing to 4.4 min.", "r²SCAN single point, 19 runs (spin-polarised): from 10 s (11 atoms, 256 k-points, light settings) to 40 s (22 atoms, 360 k-points) on 16 vCPUs (AMD EPYC), summing to 7.0 min.", "r²SCAN single point with band energies (11 atoms, 768 k-points, bands at 345 k-points, spin-polarised): 31 s on 16 vCPUs (AMD EPYC).", "Together these used 4.3 vCPU-hours."]}}